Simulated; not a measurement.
{"formula": "PbUCl6", "space_group": "P-31c", "property": "orbital make-up of the electronic states", "method": {"name": "r²SCAN+U (U = 1 eV on uranium), with Löwdin's projections of the states", "program": "dft", "known_error": "We haven't tested it with a U on an f shell, and without a U another choice of orbitals often changes a share by 10 to 60% of itself, and typically moves a centre by 0.1 eV, or by 0.3 for an early metal's d and 0.7 for a metal's p."}, "notes": ["The DFT code projects the states on free atoms' orbitals, made orthogonal by Löwdin's method, and our own script averages over energy, so counts and shares are approximate.", "A shell's centre is the mean energy of the middle 80% of its filled states, over all its element's atoms, and its marks are the means around their 10% and 90% points. Its count includes its share of the bonds, so a formally empty shell has one too.", "Energies are from the valence-band top, and states are counted down to −12 eV, or −17 for Pb 6s, Pb 6p, U 6d and Cl 3p. A shell may have gaps between its marks, so its centre is a mean and needn't be a level. Weight in a distant band can pull a mark far out, and the centre too.", "The U lowers the filled states of the shell that it acts on and raises the empty ones, so these figures depend on its size.", "In reality the 5f states of U are much changed by spin–orbit coupling and by correlation, which are left out, so their figures are only a rough guide.", "The shares of the highest filled and the lowest empty state are means over any states that are degenerate with them. Those within 0.3 eV can differ, since a flatter band nearby can outweigh that state.", "The rest of the states lies in shells that aren't named, such as most elements' outer s, or in no orbital, as between the atoms. Most metals' empty p shells aren't projected on, so their neighbours' counts and shares take in part of that weight.", "The d shell of U is wide enough to take in part of the neighbours' states, so its weight in the filled states can be too high.", "These states are calculated without spin–orbit coupling, which would split Pb 6p.", "The remaining notes are on the crystal's structure and ground state.", "The ground state's moments on uranium are the spins alone, without the orbital moments that spin–orbit coupling brings. The real moments on uranium, and their order, may be quite different, or they may vanish.", "Without spin–orbit coupling, the gap in r²SCAN+U of a compound of Pb, Bi or Po can be far wider than the real one, as it is in PbTe and Bi₂Te₃.", "With spin–orbit coupling a gap in r²SCAN+U is usually too narrow, so it needn't be nearer the real one than the gap without.", "r²SCAN+U can choose the wrong magnetic order, or give one to a crystal that really has none."], "caution": "The crystal's structure or ground state is in some doubt; see the notes after the results.", "values": {"filled_shells": {"Pb 6s": {"electrons_per_atom": 2.0, "centre_eV": -6.62, "lower_mark_eV": -8.0, "upper_mark_eV": -1.3}, "Pb 6p": {"electrons_per_atom": 1.1, "centre_eV": null, "lower_mark_eV": null, "upper_mark_eV": -2.4}, "U 6d": {"electrons_per_atom": 2.1, "centre_eV": null, "lower_mark_eV": null, "upper_mark_eV": -2.3}, "U 5f": {"electrons_per_atom": 2.7, "centre_eV": -0.81, "lower_mark_eV": -2.5, "upper_mark_eV": -0.1}, "Cl 3p": {"electrons_per_atom": 5.3, "centre_eV": -2.4, "lower_mark_eV": -3.7, "upper_mark_eV": -1.5}}, "shares_within_0.3_eV_of_the_valence_band_top_percent": {"U 5f": 83, "Cl 3p": 15, "Pb 6s": 1, "Pb 6p": 1, "the rest": 1}, "shares_within_0.3_eV_of_the_conduction_band_bottom_percent": {"U 5f": 86, "Cl 3p": 10, "Pb 6p": 2, "the rest": 2}, "shares_of_the_highest_filled_state_percent": {"U 5f": 70, "Cl 3p": 25, "Pb 6s": 4, "the rest": 1}, "shares_of_the_lowest_empty_state_percent": {"U 5f": 86, "Cl 3p": 7, "Pb 6p": 4, "the rest": 3}, "other_spins_edge_below_the_valence_band_top_eV": 0.75, "other_spins_edge_above_the_conduction_band_bottom_eV": 0.98, "top_and_bottom_have_opposite_spins": false}, "structure": {"cell": {"a": 6.737, "c": 12.867}, "sites": [["Pb", "2b", 0, 0, 0], ["U", "2c", "1/3", "2/3", 0.25], ["Cl", "12i", 0.0089, 0.3554, 0.1301]], "relaxed_in": "r²SCAN+U (U = 1 eV on uranium)", "starting_structure": "a calculated one, made by putting other elements into a structure from the Materials Project or the Crystallography Open Database and relaxing it with the learned potential PET-OMat"}, "ground_state": {"method": "r²SCAN+U", "program": "dft", "energy_above_hull_meV_per_atom": 21, "magnetic_order": "ferromagnetic", "kind_of_order_is_decided_in_this_method": false}, "notes_on_the_results": {"notes": ["Part of Pb 6p lies far down, among the s bands, which pull its lower mark down to −14.5 eV, and can pull its centre too, which comes out at −4.94 eV, so neither is given as a value.", "Part of U 6d lies far down, among the s bands, which pull its lower mark down to −14.8 eV, and can pull its centre too, which comes out at −5.26 eV, so neither is given as a value.", "The remaining notes are on the crystal's structure and ground state.", "The magnetic order is undecided, since the lowest states are too close to rank with confidence.", "The gap depends on the order: in r²SCAN+U and on the same k-points, another state, with opposed spins and no net moment, has a gap that is 0.10 eV wider.", "The electrons with a U may settle in several states, and this is the lowest that a search found in this cell."]}, "run_times": {"this_property": ["r²SCAN+U single point with density of states (16 atoms, 75 k-points, 500-point k-mesh for the density of states, spin-polarised): 79 s on 16 vCPUs (Intel Xeon)."]}}